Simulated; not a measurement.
{"fragment": "Co(iPr-amd)", "formula": "CoC8H17N2", "abbreviations": {"iPr-amd": "N,N'-diisopropylacetamidinate, C8H17N2"}, "face": "CoSi(100)", "about": "Part of a network of reactions for the thermal atomic layer deposition of CoSi on itself. The slab was cut from the crystal at rev-vdW-DF2's lattice (a = 4.419 Å), and is 7.5 Å thick, with its lowest 50% of atoms held and Co and Si outermost. In rev-vdW-DF2 it had the lowest surface energy, by only 1 to 3%, of 29 endings of 6 low-index faces that aren't polar, each in its smallest cell, at chemical potentials midway between those of the film's equilibria with its two neighbouring solids. In rev-vdW-DF2's tests of this slab with Cl, CO and an adatom, a finer k-mesh than the energies' moved an energy of adsorption by up to 0.008 eV (0.5%), a wider cell (where the site was the same) by 0.005 eV (0.3%), and more held layers by 0.01 eV (0.7%), where the percentages are of those energies' mean size. The clean slab has no moment in rev-vdW-DF2, but r²SCAN+rVV10 has a magnetic state that is 20 meV an atom lower, which isn't used.", "method": "Plane-wave PAW DFT. rev-vdW-DF2 made the structures and vibrations, from starts that learned potentials proposed, and r²SCAN+rVV10, optB88-vdW and RPBE are single points on those structures. optB88-vdW is close kin to rev-vdW-DF2, so their agreement shows little, and RPBE has no dispersion, so it binds large fragments too weakly. A star marks what is adsorbed. Each fragment is alone in its cell on a clean face, where a film that grows is crowded and rough. Energies are electronic, with no zero-point energy unless they say so. The slab is Co64Si64, with its lowest 64 atoms held, in a cell of 1.56 nm² by 25 Å, with a dipole correction. Its k-mesh is 2×2 shifted for structures and 2×2 shifted for energies, which are extrapolated from a Gaussian smearing of 0.2 eV. Each energy had a search for lower electronic states. rev-vdW-DF2's also tested for a magnet, and the other methods have spin only where it found one. Free molecules and solids were relaxed in rev-vdW-DF2 too, in cells and meshes of their own, and each method has one cutoff for them and the slab. Atoms count as bonded within 1.22 times the sum of their covalent radii plus 0.1 Å, and hollows of different stacking aren't told apart. Wavenumbers are with the slab held still, so by the reduced mass the stretch of a bond to one of its atoms is too low, by up to about half where that atom is much the lighter.", "search": "The learned potential PET-MAD relaxed 112 starts, which were made by docking it at random sites. It then tried 96 changes to the lowest. Another learned potential relaxed 144 more starts. DFT relaxed 4 of the proposed structures.", "known_errors": ["Against 9 binding energies of H, O and small molecules on Ru, Rh and Ir, derived from measurements, the mean absolute error was 0.33 eV (29% of the mean size) in rev-vdW-DF2, 0.49 (43%) in r²SCAN+rVV10, 0.33 (29%) in optB88-vdW and 0.29 (25%) in RPBE. In rev-vdW-DF2, all of them were too strong. RPBE's error is mostly that of NH₃ and two alkanes, which it binds too weakly or not at all. In rev-vdW-DF2, 7 differences between them of over 0.2 eV (0.61 on average) were 25% off, and 100% had the right sign. So rev-vdW-DF2 missed our pass mark (0.2 eV and 25%, with differences under 50% off and 85% right in sign). Trends between faces are barely tested. No measured case had a halogen, a precursor or a large ligand, or was on Mo or a compound.", "In all 26 whole reactions that were checked against tabulated enthalpies (of metal halides, carbonyls and RuO₄), all four methods put the way from the gaseous precursor to the film too far uphill, by a mean 1.6 to 1.9 eV a molecule (47% to 57% of the mean size). Their spread doesn't show this error, and how it's shared among the steps is unknown.", "A random 75 early fragments were searched again, about three times as hard and from another seed. In rev-vdW-DF2 that found a state over 0.1 eV lower (3% of a mean formation energy) in 6 of them, by at most 0.8 eV. The larger ones among them had had about 50 to 65 starts on PET-MAD, where later ones have 112."], "formation_energy_eV": {"reaction": "Co(solid) + 8 CH4(g) + 2 NH3(g) → Co(iPr-amd)* + 10.5 H2(g)", "rev-vdW-DF2": 5.41, "r²SCAN+rVV10": 6.34, "optB88-vdW": 5.22, "RPBE": 8.77, "range": "3.55 eV, 55% of their mean size (1.12 eV without RPBE)", "signs": "agree"}, "in_rev-vdW-DF2": {"bonded": "Co to 3 Co and 2 Si; N to 1 Co; N to 1 Si", "bonds_to_the_slab_Å": {"Co1–Si(s)": [2.17, 2.21], "Co1–Co(s)": [2.51, 2.6, 2.62], "N7–Co(s)": [1.98], "N18–Si(s)": [1.87]}, "own_bonds_Å": {"C2–C6": 1.5, "Co1–N7": 2.08, "C6–N7": 1.37, "N7–C8": 1.51, "C8–C10": 1.53, "C8–C14": 1.53, "C6–N18": 1.34, "N18–C19": 1.49, "C19–C21": 1.53, "C19–C25": 1.53}, "bader_charge_e": -0.81, "bader_charges_e": {"Co1": -0.11, "C2": 0.03, "C6": 0.95, "N7": -1.08, "C8": 0.29, "C10": -0.02, "C14": 0.02, "N18": -1.37, "C19": 0.32, "C21": 0.02, "C25": 0.02}, "work_function_eV": {"clean": 4.79, "with_it": 3.64}, "d_band_centre_of_the_bonded_atoms_when_clean_eV": -1.15, "moment_of_the_cell_μB": 0.6, "largest_move_of_a_slab_atom_Å": 0.22, "poses_and_their_eV_above_it_on_the_structures_mesh": [["Co to 3 Co and 2 Si; N to 1 Co; N to 1 Si", 0.0], ["Co to 3 Co and 2 Si; N to 1 Co", 0.14], ["Co to 3 Co and 2 Si; N to 1 Si; N to 1 Co", 0.18]], "structure_Å": "Co1 0.00 0.00 1.10; C2 -1.97 -1.43 4.17; H3 -2.74 -0.74 4.53; H4 -1.01 -1.09 4.56; H5 -2.18 -2.42 4.59; C6 -1.96 -1.50 2.67; N7 -0.80 -1.71 1.97; C8 0.47 -2.09 2.69; H9 1.11 -2.43 1.86; C10 1.18 -0.86 3.25; H11 2.21 -1.13 3.56; H12 1.36 -0.07 2.46; H13 0.68 -0.37 4.10; C14 0.38 -3.28 3.64; H15 -0.27 -4.06 3.21; H16 1.39 -3.72 3.74; H17 0.02 -3.03 4.65; N18 -3.11 -1.38 1.99; C19 -4.44 -1.19 2.62; H20 -5.13 -1.30 1.76; C21 -4.67 0.24 3.14; H22 -4.33 0.98 2.39; H23 -4.16 0.45 4.09; H24 -5.75 0.40 3.29; C25 -4.86 -2.30 3.59; H26 -5.96 -2.27 3.69; H27 -4.60 -3.28 3.17; H28 -4.43 -2.20 4.59; Co(s) -1.55 0.22 -0.86; Si(s) 0.66 -0.74 -0.83; Si(s) 0.06 1.98 0.12; Co(s) -0.84 -2.25 0.07; Co(s) 2.20 0.84 -0.01; Si(s) -3.02 -1.27 0.13"}, "notes_on_the_results": {"doubts": ["It has a moment, but r²SCAN+rVV10 would make the whole slab a magnet. So that method ran without spin, and its energy includes rev-vdW-DF2's change with spin, of -0.00 eV."]}, "run_times": ["a search for a fragment's poses with the learned potential PET-MAD (156 atoms): 2,468 s on 16 vCPUs (Intel Xeon).", "relaxations with a learned potential, and not DFT (156 atoms): 49 s on one shared H100.", "rev-vdW-DF2 relaxation of a slab, 5 runs (128 to 156 atoms): 64 to 4,268 s each on 16 vCPUs (AMD EPYC, Intel Xeon).", "rev-vdW-DF2 single point on a slab, with a search for lower electronic states, 4 runs (128 to 156 atoms): 55 to 1,913 s each on 16 vCPUs (AMD EPYC, Intel Xeon).", "r²SCAN+rVV10 single point on a slab, with a search for lower electronic states, 2 runs (128 to 156 atoms): 196 to 531 s each on 16 vCPUs (AMD EPYC, Intel Xeon).", "optB88-vdW single point on a slab, with a search for lower electronic states, 2 runs (128 to 156 atoms): 63 to 1,005 s each on 16 vCPUs (AMD EPYC).", "RPBE single point on a slab, with a search for lower electronic states, 2 runs (128 to 156 atoms): 44 to 645 s each on 16 vCPUs (AMD EPYC).", "rev-vdW-DF2 force constants of an adsorbate by finite differences in the DFT code, 5 runs (156 atoms): 1,444 to 2,064 s each on 16 vCPUs (AMD EPYC, Intel Xeon)."]}